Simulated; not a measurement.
{"step": "CHCHCHCHCH* → CHCHCCHCH* + H*", "face": "CoSi₂(110)", "about": "Part of a network of reactions for the thermal atomic layer deposition of CoSi2 on itself. The slab was cut from the crystal at rev-vdW-DF2's lattice (a = 5.349 Å), and is 7.6 Å thick, with its lowest 60% of atoms held and Co and Si outermost. In rev-vdW-DF2 its surface energy is 16% above that of the lowest face that was tried, (111), at chemical potentials midway between those of the film's equilibria with its two neighbouring solids. In rev-vdW-DF2's tests of this slab with Cl, CO and an adatom, a finer k-mesh than the energies' moved an energy of adsorption by up to 0.03 eV (1.8%), a wider cell (where the site was the same) by 0.02 eV (1.3%), and more held layers by 0.03 eV (1.8%), where the percentages are of those energies' mean size.", "method": "Plane-wave PAW DFT in our DFT code. rev-vdW-DF2 made the structures and vibrations, from starts that learned potentials proposed, and r²SCAN+rVV10, optB88-vdW and RPBE are single points on those structures. optB88-vdW is close kin to rev-vdW-DF2, so their agreement shows little, and RPBE has no dispersion, so it binds large fragments too weakly. A star marks what is adsorbed. Each fragment is alone in its cell on a clean face, where a film that grows is crowded and rough. Energies are electronic, with no zero-point energy unless they say so. The slab is Co30Si60, with its lowest 54 atoms held, in a cell of 1.21 nm² by 25 Å, with a dipole correction. Its k-mesh is 2×2 shifted for structures and 3×3 shifted for energies, which are extrapolated from a Gaussian smearing of 0.2 eV. Each energy had a search for lower electronic states. rev-vdW-DF2's also tested for a magnet, and the other methods have spin only where it found one. Wavenumbers are with the slab held still, so by the reduced mass the stretch of a bond to one of its atoms is too low, by up to about half where that atom is much the lighter. Reactants and products are each at their lowest found, and apart, from runs that aren't among those timed here. Atoms count as bonded within 1.22 times the sum of their covalent radii plus 0.1 Å, and hollows of different stacking aren't told apart.", "search": "The learned potential PET-MAD began 18 scans and 40 guesses with the bonds half made, and refined the lowest, which it also tried at 24 other places. Another learned potential climbed from 32 copies of the lowest tops. DFT tried 2 of the lowest paths, and a lower one may exist. Moves between sites and conformers are taken to be faster than the step. One calculator jumped between all these structures, which is the likely cause of any warning on its trajectory's energy.", "known_errors": ["Against 15 barriers of small molecules on Ru, Rh, Ir and NiAl, derived from measurements (three are those of functionals that match molecular beams, one of them RPBE), the mean absolute error was 0.41 eV (46% of the mean size) in rev-vdW-DF2, 0.50 (55%) in r²SCAN+rVV10, 0.35 (39%) in optB88-vdW and 0.16 (18%) in RPBE. On average rev-vdW-DF2 put the 7 from the gas 0.56 eV (77%) too low, the 5 splittings on the surface 0.29 eV (31%) too low and the 3 recombinations 0.28 eV (22%) too high. In rev-vdW-DF2, 29 differences between them of over 0.2 eV (0.87 on average) were 58% off, and 86% had the right sign. So rev-vdW-DF2 missed our pass mark (0.2 eV and 25%, with differences under 50% off and 85% right in sign). RPBE met it. Trends between faces are barely tested. No measured case had a halogen, a precursor or a large ligand, or was on Mo or a silicide.", "A random 162 steps were searched again on PET-MAD alone, about three times as hard and from another seed. In rev-vdW-DF2 its top was over 0.1 eV lower (about 14% of a typical barrier) in 24, and that much higher in 11. Only 10 of the lower ones were converged saddles that lead to the products, and those were at most 0.5 eV lower.", "As a test of the program alone, VASP made r²SCAN+rVV10 single points on the same structures for 1099 steps of smaller fragments without spin. Its barriers differed from our DFT code's by a mean 0.004 eV (0.6% of their mean size), and by at most 0.03."], "outcome": "The top is a saddle that was converged on DFT's forces, with a negative curvature along its mode. DFT relaxations from its two sides gave the structures before and after it. Those could stop at 0.05 eV/Å, so either may be a shelf and no true minimum.", "top_above_the_reactants_eV": {"rev-vdW-DF2": 0.56, "r²SCAN+rVV10": 0.43, "optB88-vdW": 0.61, "RPBE": 0.61, "range": "0.18 eV, 33% of their mean size (0.18 eV without RPBE)"}, "reaction_energy_eV": {"rev-vdW-DF2": -0.68, "r²SCAN+rVV10": -0.94, "optB88-vdW": -0.63, "RPBE": -0.5, "range": "0.44 eV, 64% of their mean size (0.31 eV without RPBE)", "signs": "agree"}, "rates": {"about": "By transition-state theory, at kT/h over the highest in free energy of the top and the two sides, with no tunnelling, diffusion or count of equivalent paths. Where two fragments meet, a constant is per site, and is to be multiplied by both coverages. The adsorbate's atoms vibrate harmonically on a rigid slab, with imaginary modes and those under 50 cm⁻¹ raised to that, which understates the entropy of what is loosely bound.", "°C": [200, 300, 400], "forward": {"rev-vdW-DF2_zero_point_change_to_the_top_eV": -0.16, "rev-vdW-DF2_prefactor_over_the_top_at_300_°C_per_s": "5.2e+12", "log10_rate_constant_per_s": {"rev-vdW-DF2": [8.3, 9.1, 9.7], "r²SCAN+rVV10": [9.7, 10.3, 10.7], "optB88-vdW": [7.8, 8.7, 9.3], "RPBE": [7.8, 8.7, 9.4], "range": [1.9, 1.6, 1.4], "range_without_RPBE": [1.9, 1.6, 1.4]}}, "backward": {"rev-vdW-DF2_zero_point_change_to_the_top_eV": -0.03, "rev-vdW-DF2_prefactor_over_the_top_at_300_°C_per_s": "1.3e+13", "log10_rate_constant_per_s": {"rev-vdW-DF2": [0.2, 2.5, 4.1], "r²SCAN+rVV10": [-1.2, 1.3, 3.1], "optB88-vdW": [0.2, 2.5, 4.1], "RPBE": [1.6, 3.6, 5.1], "range": [2.8, 2.3, 2.0], "range_without_RPBE": [1.4, 1.2, 1.0]}}}, "in_rev-vdW-DF2": {"apart": {"CHCHCHCHCH*": "C to 1 Co and 1 Si (×2); C to 1 Co", "CHCHCCHCH*": "C to 1 Co and 1 Si (×3); C to 1 Co", "H*": "H to 1 Co and 1 Si"}, "along_the_path": {"before": {"eV_against_the_top_on_the_structures_mesh": -0.31, "parting_C5–H6_Å": 1.13, "bonded": "C to 1 Co and 1 Si (×2); C to 1 Co; C to 1 Si"}, "top": {"eV_against_the_top_on_the_structures_mesh": 0.0, "parting_C5–H6_Å": 1.44, "bonded": "C to 1 Co and 1 Si (×2); C to 1 Co; H to 1 Si; C to 1 Si"}, "after": {"eV_against_the_top_on_the_structures_mesh": -1.17, "parting_C5–H6_Å": 2.73, "bonded": "C to 1 Co and 1 Si (×3); C to 1 Co; H to 1 Co and 1 Si"}}, "at_the_top": {"bonds_to_the_slab_Å": {"C1–Si(s)": [1.87], "C1–Co(s)": [2.08], "C3–Co(s)": [2.06], "C5–Si(s)": [1.96], "C5–Co(s)": [2.19], "H6–Si(s)": [1.72], "C9–Si(s)": [1.87]}, "own_bonds_Å": {"C1–C3": 1.41, "C3–C5": 1.45, "C5–C7": 1.45, "C7–C9": 1.37}, "bader_charge_e": -2.15, "bader_charges_e": {"C1": -0.81, "C3": -0.08, "C5": -0.62, "C7": -0.0, "C9": -0.74}, "work_function_eV": {"clean": 5.09, "with_it": 4.49}, "d_band_centre_of_the_bonded_atoms_when_clean_eV": -1.17, "largest_move_of_a_slab_atom_Å": 0.27, "wavenumbers_cm-1": "1185i 90 204 253 313 383 419 477 481 525 589 665 714 797 876 893 905 994 1094 1162 1186 1255 1310 1371 1407 1467 2994 3028 3030 3050", "structure_Å": "C1 0.00 0.00 1.48; H2 -0.67 -0.76 1.90; C3 1.24 0.21 2.12; H4 1.51 -0.32 3.04; C5 2.21 1.14 1.57; H6 1.42 2.32 1.34; C7 3.47 1.41 2.23; H8 3.59 0.98 3.23; C9 4.46 2.21 1.73; H10 5.30 2.44 2.40; Co(s) 1.56 -0.43 0.18; Si(s) -0.51 1.05 0.03; Si(s) 1.90 1.84 -0.24; Si(s) 4.60 2.94 0.01"}}, "run_times": ["a search for a fragment's poses with the learned potential PET-MAD (100 atoms): 2,064 s on 16 vCPUs (Intel Xeon).", "a search for a step's saddles with the learned potential PET-MAD (100 atoms): 775 s on 16 vCPUs (AMD EPYC).", "rev-vdW-DF2 search for a saddle and its ends in our DFT code, with the learned potential PET-MAD choosing the steps, 2 runs (100 atoms): 707 to 720 s each on 16 vCPUs (AMD EPYC, Intel Xeon).", "rev-vdW-DF2 relaxation of a slab in our DFT code (90 atoms): 25 s on 16 vCPUs (AMD EPYC).", "rev-vdW-DF2 single point on a slab in our DFT code, with a search for lower electronic states, 3 runs (90 to 100 atoms): 59 to 470 s each on 16 vCPUs (AMD EPYC, Intel Xeon).", "r²SCAN+rVV10 single point on a slab in our DFT code, with a search for lower electronic states, 2 runs (90 to 100 atoms): 132 to 181 s each on 16 vCPUs (AMD EPYC, Intel Xeon).", "optB88-vdW single point on a slab in our DFT code, with a search for lower electronic states, 2 runs (90 to 100 atoms): 154 to 160 s each on 16 vCPUs (Intel Xeon).", "RPBE single point on a slab in our DFT code, with a search for lower electronic states, 2 runs (90 to 100 atoms): 36 to 38 s each on 16 vCPUs (AMD EPYC).", "searches for saddles and their ends with a learned potential, and not DFT (100 atoms): 17 s on one shared H100.", "rev-vdW-DF2 force constants of an adsorbate by finite differences in our DFT code, 2 runs (100 atoms): 848 to 1,263 s each on 16 vCPUs (Intel Xeon)."]}